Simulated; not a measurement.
{"formula": "Ca2[B3O3(OH)6](OH)·3H2O", "space_group": "P-1", "property": "effective masses", "method": {"name": "r²SCAN without spin–orbit coupling or phonons, as the bare bands' conductivity masses, averaged over each edge's carriers at 300 K", "program": "The DFT code and BoltzTraP2 26.3.1", "known_error": "We have no test on bands as narrow as its holes', whose masses depend strongly on the functional, and whose real carriers often hop as small polarons, while in our tests the electrons' masses of 12 semiconductors were 8% off HSE06's."}, "notes": ["A carrier's mass is the harmonic mean over directions.", "The distance to the next band is the least at one k-point, among the states within 0.1 eV of the edge.", "A density-of-states mass gives the effective density of states at 300 K, and can lie under the conductivity mass where a band isn't parabolic.", "Values are capped at 50 mₑ. A heavier mass is only rough, and the interpolation's noise can make it far too light.", "Coordinates of k are in the reciprocal axes of the conventional cell.", "The remaining notes are on the crystal's structure and ground state.", "The gap in r²SCAN is typically 20 to 30% too narrow, by our tests."], "values": {"electron_mass_mₑ": 0.57, "electron_masses_by_direction_mₑ": {"at 11° from the normal to the bc plane": 0.55, "at 14° from [01−1]": 0.57, "at 25° from [011]": 0.6}, "electron_density_of_states_mass_mₑ": 0.56, "effective_density_of_conduction_states_at_300_K_per_cm3": 1.1e+19, "conduction_bottom_at": "Γ", "distance_to_the_next_conduction_band_eV": 1.42, "hole_mass_mₑ": 17, "hole_masses_by_direction_mₑ": {"at 2° from [111]": 9.1, "at 4° from [1−10]": 20, "at 2° from [11−1]": "over 50"}, "hole_density_of_states_mass_mₑ": 14, "effective_density_of_valence_states_at_300_K_per_cm3": 1.4e+21, "valence_top_at": "zone-boundary point k = (0.5, 0.5, −0.5)", "distance_to_the_next_valence_band_eV": 0.0}, "structure": {"cell": {"a": 7.268, "b": 7.929, "c": 9.824, "alpha": 107.53, "beta": 110.82, "gamma": 94.74}, "sites": [["Ca", "2i", 0.0819, 0.3852, 0.328], ["Ca", "2i", 0.2418, 0.4187, 0.9652], ["H", "2i", 0.0055, 0.2464, 0.5981], ["H", "2i", 0.0764, 0.0432, 0.3771], ["H", "2i", 0.1277, 0.1302, 0.0834], ["H", "2i", 0.1504, 0.9344, 0.6488], ["H", "2i", 0.3072, 0.4933, 0.6897], ["H", "2i", 0.3379, 0.6475, 0.6272], ["H", "2i", 0.3588, 0.75, 0.9431], ["H", "2i", 0.3344, 0.0621, 0.9993], ["H", "2i", 0.3735, 0.9946, 0.572], ["H", "2i", 0.3946, 0.0705, 0.8586], ["H", "2i", 0.4134, 0.5945, 0.2983], ["H", "2i", 0.4366, 0.2966, 0.7764], ["H", "2i", 0.4679, 0.2724, 0.4607], ["B", "2i", 0.135, 0.7835, 0.0281], ["B", "2i", 0.1903, 0.7369, 0.2876], ["B", "2i", 0.3561, 0.029, 0.2876], ["O", "2i", 0.0017, 0.68, 0.3056], ["O", "2i", 0.0117, 0.869, 0.6059], ["O", "2i", 0.0812, 0.2405, 0.0706], ["O", "2i", 0.1427, 0.6694, 0.1214], ["O", "2i", 0.2168, 0.6988, 0.9102], ["O", "2i", 0.2342, 0.548, 0.609], ["O", "2i", 0.2408, 0.9692, 0.1186], ["O", "2i", 0.2581, 0.932, 0.3593], ["O", "2i", 0.3325, 0.6317, 0.3595], ["O", "2i", 0.3646, 0.2239, 0.3536], ["O", "2i", 0.3778, 0.1422, 0.9522], ["O", "2i", 0.4361, 0.0077, 0.6821], ["O", "2i", 0.4476, 0.4259, 0.8205]], "relaxed_in": "r²SCAN", "starting_structure": "a measured one from the Crystallography Open Database"}, "ground_state": {"method": "r²SCAN", "program": "dft", "energy_above_hull_meV_per_atom": 2, "magnetic_order": "none"}, "notes_on_the_results": {"notes": ["Holes, whose edge lies at the zone-boundary point k = (0.5, 0.5, −0.5): 9.10 mₑ at 2° from [111], 19.5 at 4° from [1−10] and 53 at 2° from [11−1], with a harmonic mean of 16.7. Their density-of-states mass, with all bands and valleys, is 14.4 mₑ. At the edge's own wavevector, the next band lies 0.15 eV lower. Among the states within 0.1 eV of the edge, that vertical distance falls to zero."]}, "run_times": {"this_property": ["r²SCAN single point with band energies, 6 runs (62 atoms, 36 k-points): from 10 s (bands at 1 k-point) to 60 s (bands at 320 k-points) on 16 vCPUs (AMD EPYC), summing to 4.0 min.", "BoltzTraP2, band interpolation and Boltzmann transport (62 atoms, 10 bands, 577 irreducible k-points): 6 s on 4 vCPUs (Intel Xeon).", "Together these used 65 vCPU-minutes."]}}